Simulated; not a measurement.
{"formula": "Zn2SeS", "space_group": "R3m", "property": "surface energy and band edges", "of": {"face": "(1 1 -2 0)", "termination": "Zn2SeS, with Zn2SeS at 1.95 Å beneath it as cut"}, "method": {"name": "r²SCAN on a slab, with HSE06 for the band edges that are marked so", "program": "dft", "known_error": "In our tests on ten faces, ionisation energies were on average 0.4 eV off in HSE06 and 0.8 in r²SCAN, and up to 1.1 and 1.7 too low (MgO), and seven faces' affinities 0.3 and 0.4 eV off on average, and up to 0.9 and 1.2; the surface energy is untested."}, "notes": ["The cut breaks 4.6 Zn–S (2.37 Å) and 4.6 Zn–Se (2.42 Å) bonds per nm², for the two new faces together.", "The slab is bare and stoichiometric. A learned potential (PET-OMat) chose its cut and starting positions, from which r²SCAN relaxed it, with its middle held. A reconstruction may have been missed.", "The remaining notes are on the crystal's structure and ground state.", "The gap in r²SCAN is typically 20 to 30% too narrow, by our tests."], "structure": {"cell": {"a": 3.908, "c": 19.163}, "sites": [["Zn", "3a", 0, 0, 0], ["Zn", "3a", 0, 0, 0.4926], ["Se", "3a", 0, 0, 0.6207], ["S", "3a", 0, 0, 0.1216]], "relaxed_in": "r²SCAN", "starting_structure": "a calculated one from the Materials Project", "slab": {"atoms": 40, "thickness_A": 19.5, "surface_cell": {"a": 6.77, "b": 6.77, "gamma": 70.5}}}, "values": {"surface_energy_J_per_m2": 0.45, "ionisation_energy_eV": 5.96, "electron_affinity_eV": 3.93, "ionisation_energy_hse06_eV": 6.33, "electron_affinity_hse06_eV": 3.71, "gap_at_face_eV": 2.03, "tensile_surface_stress_averaged_over_directions_N_per_m": 0.3, "outer_atoms_move_out_from_slab_middle_A": {"Zn": {"least": -0.53, "greatest": -0.39}, "Se": 0.28, "S": -0.01}}, "ground_state": {"method": "r²SCAN", "program": "dft", "energy_above_hull_meV_per_atom": 13, "magnetic_order": "none"}, "run_times": {"this_property": ["The learned potential PET-OMat, first guess at the structure, which DFT may not use (4 atoms): 6 s on 4 vCPUs (Intel Xeon).", "The learned potential PET-OMat, screening and relaxations of candidate slabs, 4 runs (at most 128 atoms): from 19 s (1 face) to 3.1 min (12 faces) on 16 vCPUs, summing to 7.1 min.", "r²SCAN relaxation in a fixed cell, 4 runs (cell with vacuum): from 19 s (28 atoms, 9 k-points, 3 steps) to 48 s (40 atoms, 10 k-points, 5 steps) on 16 vCPUs (AMD EPYC), summing to 2.3 min.", "r²SCAN single point, 10 runs: from 9 s (4 atoms, 117 k-points) to 1.7 min (4 atoms, 2,730 k-points) on 4 vCPUs (AMD EPYC), summing to 6.9 min.", "r²SCAN single point, 9 runs (cell with vacuum): from 21 s (40 atoms, 9 k-points) to 3.4 min (40 atoms, 70 k-points) on 16 vCPUs (AMD EPYC), summing to 12 min.", "r²SCAN single point with band energies, 2 runs (40 atoms, cell with vacuum): 48 s (9 k-points, bands at 20 k-points) and 58 s (12 k-points, bands at 21 k-points) on 16 vCPUs (AMD EPYC).", "r²SCAN single point with band energies (4 atoms, 108 k-points, bands at 1 k-point): 5 s on 4 vCPUs (AMD EPYC).", "HSE06 single point (4 atoms, 108 k-points): 9 s on 16 vCPUs (AMD EPYC).", "HSE06 single point, 2 runs (28 atoms, cell with vacuum): 5.5 min (4 k-points) and 6.4 min (8 k-points) on 16 vCPUs (AMD EPYC).", "Together these used 9.7 vCPU-hours.", "These runs were for 5 cuts of its faces together."]}}